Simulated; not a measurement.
{"formula": "MgNi2Zn", "space_group": "Fm-3m", "property": "relaxed structure and formation energy", "method": {"name": "r²SCAN", "program": "dft", "known_error": "On magnetic metals in our tests, it missed measured formation enthalpies by 0.08 eV per atom and volumes by 2% on average. Its competing phases and elements may have used any of our builds. Put on one zero, their energies agreed within 0.13 meV per atom in nine of ten, but about one magnetic run in fifty ended in another state."}, "notes": ["A learned potential took the relaxation's first steps, and DFT finished it. No distortion of lower symmetry was looked for, except any that an order of spins or orbitals brings, so the crystal may be unstable against one.", "The hull is built from a list of measured and predicted phases of these elements, in the same method. Most of those were relaxed by a learned potential and then loosely by DFT, which in a few left the potential's cell as it was.", "In our tests the cohesive energies of 22 transition metals missed by 0.4 eV per atom on average, and a compound carries its elements' errors in proportion.", "The states at the Fermi level are averaged over about 0.1 eV.", "The formation energy is relative to hcp Mg, ferromagnetic fcc Ni and hcp Zn.", "Our list of phases has no other structure of this formula, so none was compared.", "The relaxed crystal is itself among the listed phases, one from the Materials Project."], "caution": "Some of these results are doubtful; see the notes after them.", "values": {"formation_energy_eV_per_atom": -0.173, "energy_above_hull_meV_per_atom": 50, "cohesive_energy_eV_per_atom": 3.3, "band_gap_eV": 0.0, "states_at_fermi_level_per_eV_per_atom": 0.33, "unenhanced_sommerfeld_coefficient_mJ_per_K2_per_mol_of_atoms": 0.78, "density_g_per_cm3": 6.92, "volume_Å3_per_atom": 12.42, "magnetic_order": "ferromagnetic", "kind_of_order_is_decided_in_this_method": true, "net_moment_μB_per_formula_unit": 0.37, "dimensions_of_bonding": 3, "is_polar": false, "nearest_neighbours_Å": {"Mg–Ni": 2.53, "Ni–Zn": 2.53}, "neighbours": {"Mg": "8 Ni at 2.53 Å and 6 Zn at 2.92 Å", "Ni": "4 Zn at 2.53 Å, 4 Mg at 2.53 Å and 6 Ni at 2.92 Å", "Zn": "8 Ni at 2.53 Å and 6 Mg at 2.92 Å"}, "lowest_mixture_of_other_formulas": [{"formula": "MgNi2", "space_group": "P6_3/mmc", "share_of_atoms": 0.375, "formation_energy_eV_per_atom": -0.167, "structure_is_from": "the Materials Project"}, {"formula": "MgNiZn", "space_group": "Imma", "share_of_atoms": 0.375, "formation_energy_eV_per_atom": -0.257, "structure_is_by_analogy": true}, {"formula": "NiZn", "space_group": "P4/mmm", "share_of_atoms": 0.25, "formation_energy_eV_per_atom": -0.254, "structure_is_from": "the Materials Project"}], "energy_above_that_mixture_meV_per_atom": 50}, "structure": {"cell": {"a": 5.836}, "sites": [["Mg", "4a", 0, 0, 0], ["Ni", "8c", 0.25, 0.25, 0.25], ["Zn", "4b", 0.5, 0.5, 0.5]], "relaxed_in": "r²SCAN", "before_relaxation": {"source": "a calculated one from the Alexandria database", "space_group": "Fm-3m", "cell": {"a": 5.912}, "sites": [["Mg", "4a", 0, 0, 0], ["Ni", "8c", 0.25, 0.25, 0.25], ["Zn", "4b", 0.5, 0.5, 0.5]]}}, "notes_on_the_results": {"notes": ["DFT often gives a metal weak moments that the real one lacks, so this one's may not be real."]}, "run_times": {"relaxation_and_ground_state": ["The learned potential PET-OMat, first guess at the structure, which DFT may not use (4 atoms): 6 s on 4 vCPUs (AMD EPYC).", "r²SCAN single point, 9 runs: from 5 s (4 atoms, 6×6×6 k-mesh, spin-polarised) to 23 s (8 atoms, 432 k-points, spin-polarised, light settings) on 4 vCPUs (Intel Xeon), summing to 94 s.", "r²SCAN relaxation, 2 runs (4 atoms, 5 steps): 11 s (9×9×9 k-mesh, spin-polarised) and 15 s (16×16×16 k-mesh) on 4 vCPUs (Intel Xeon).", "r²SCAN relaxation (4 atoms, 16×16×16 k-mesh, spin-polarised, 4 steps): 6 s on 16 vCPUs (Intel Xeon).", "r²SCAN single point with band energies (4 atoms, 16×16×16 k-mesh, bands at 145 k-points, spin-polarised): 16 s on 4 vCPUs (Intel Xeon).", "Together these used 11 vCPU-minutes."]}}